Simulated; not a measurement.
{"formula": "Zn3As2", "space_group": "P4_2/nmc", "property": "relaxed structure and ground state", "method": {"name": "PBEsol", "program": "dft", "in_general": "The crystal is relaxed with density functional theory in a plane-wave PAW code, using PBEsol, a GGA functional, with spin. DFT starts from a learned potential's guess (PET-MAD or PET-OMat) where that lies near the starting structure, and from the starting structure too where the guess goes far. A few collinear magnetic orders are tried wherever a moment survives, and the relaxation keeps the starting symmetry unless such an order lowers it. All this is at 0 K, for perfectly ordered crystals, without zero-point energy, spin–orbit coupling, a Hubbard U or long-range dispersion forces."}, "structure": {"origin_choice": 2, "cell": {"a": 8.274, "c": 11.631}, "sites": [["Zn", "8g", 0.25, 0.0253, 0.1376], ["Zn", "8g", 0.25, 0.5012, 0.391], ["Zn", "8g", 0.25, 0.523, 0.867], ["As", "4c", 0.75, 0.25, -0.0015], ["As", "4d", 0.25, 0.25, 0.4975], ["As", "8f", -0.0018, 1.0018, 0.25]], "relaxed_in": "PBEsol", "starting_structure": "a calculated one from the Materials Project", "before_relaxation": {"space_group": "P4_2/nmc", "origin_choice": 2, "cell": {"a": 8.327, "c": 11.736}, "sites": [["Zn", "8g", 0.25, 0.0304, 0.1362], ["Zn", "8g", 0.25, 0.5032, 0.3962], ["Zn", "8g", 0.25, 0.528, 0.8601], ["As", "4c", 0.75, 0.25, 0.0033], ["As", "4d", 0.25, 0.25, 0.4963], ["As", "8f", 0.0023, 0.9977, 0.25]]}}, "values": {"volume_Å3_per_atom": 19.91, "density_g_per_cm3": 5.77, "formation_energy_eV_per_atom": -0.094, "band_gap_eV": 0.0, "magnetic_order": "none"}, "notes_on_the_results": {"notes": ["Relaxed Zn₃As₂: space group P4_2/nmc, 40 atoms in the primitive cell, 19.91 Å³ per atom, 5.77 g/cm³", "Neighbours: Zn1 has 4 As (3 at 2.47 and 1 at 2.77 Å) and 4 Zn (1 at 2.96, 2 at 3.09 and 1 at 3.17 Å) [ZnAs₄ tetrahedron, uneven bonds, angles 104 to 115°]. Zn2 has 4 As (1 at 2.41, 1 at 2.42 and 2 at 2.65 Å) and 5 Zn (1 at 2.96, 2 at 3.08 and 2 at 3.09 Å) [ZnAs₄ tetrahedron, uneven bonds, angles 104 to 118°]. Zn3 has 4 As (1 at 2.44, 2 at 2.47 and 1 at 2.72 Å) and 3 Zn (2 at 3.08 and 1 at 3.17 Å) [ZnAs₄ tetrahedron, uneven bonds, angles 104 to 114°]. As1 has 6 Zn (2 at 2.41, 2 at 2.44 and 2 at 2.77 Å). As2 has 6 Zn (2 at 2.42, 2 at 2.47 and 2 at 2.72 Å). As3 has 6 Zn (4 at 2.47 and 2 at 2.65 Å).", "Formation energy: −0.094 eV per atom, from hcp Zn (space group P6_3/mmc) and grey As (space group R-3m).", "Magnetism: no moments. No lower state came from starting with parallel spins.", "Band gap (PBEsol): none, as the valence and conduction bands overlap, by at least 0.05 eV. The density of states at the Fermi level, averaged over about 0.1 eV, is under 0.02 per eV per atom."]}, "run_times": {"this_calculation": ["The learned potential PET-MAD, first guess at the structure, which DFT may not use (40 atoms): 9 s on 4 vCPUs (AMD EPYC).", "PBEsol single point, 2 runs (40 atoms): 25 s (36 k-points, light settings) and 4.3 min (18 k-points, spin-polarised) on 4 vCPUs.", "PBEsol single point, 3 runs (40 atoms): from 18 s (108 k-points) to 27 s (36 k-points, spin-polarised, light settings) on 16 vCPUs (AMD EPYC), summing to 66 s.", "PBEsol relaxation (40 atoms, 64 k-points, 7 steps): 1.7 min on 16 vCPUs (AMD EPYC).", "PBEsol single point with band energies, 5 runs (40 atoms, 64 k-points): from 22 s (bands at 14 k-points) to 1.7 min (bands at 124 k-points) on 16 vCPUs (AMD EPYC), summing to 3.6 min.", "Together these used 2.0 vCPU-hours."]}}